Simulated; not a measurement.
{"formula": "Ca2Fe(PO4)2·4H2O", "space_group": "P-1", "property": "band gap and magnetic moments under pressure", "method": {"name": "r²SCAN+U (U = 2.5 eV on Fe), from cells of slightly less and more volume with the shape and atoms relaxed, at 0 K", "program": "dft", "known_error": "In our tests of r²SCAN on nine mostly stiff crystals without moments, the gap's dE/d ln V was on average 1.0 eV from the measured one and its dE/dP 7 meV per GPa, though a soft crystal's error per GPa can be many times that, and those tests say nothing of a magnet's slopes."}, "notes": ["The remaining notes are on the crystal's structure and ground state.", "In our tests on oxides, the gap in r²SCAN with a U missed measured ones by 0.5 eV on average, and was about as often too wide as too narrow.", "r²SCAN+U can choose the wrong magnetic order, or give one to a crystal that really has none."], "caution": "The crystal's structure or ground state is in some doubt; see the notes after the results.", "values": {"gap_slope_with_pressure_meV_per_GPa": -15.2, "gap_slope_with_log_volume_eV": 1.07, "least_direct_gap_slope_with_log_volume_eV": 1.1, "log_moment_slope_with_log_volume": 0.0, "hydrostatic_bulk_modulus_GPa": 70.4}, "structure": {"cell": {"a": 5.889, "b": 6.42, "c": 6.829, "alpha": 70.37, "beta": 78.31, "gamma": 75.53}, "sites": [["Ca", "2i", 0.294, 0.3395, 0.2098], ["Fe", "1a", 0, 0, 0], ["H", "2i", 0.1795, 0.8574, 0.3761], ["H", "2i", 0.2335, 0.8275, 0.7097], ["H", "2i", 0.3225, 0.0572, 0.6758], ["H", "2i", 0.3739, 0.8353, 0.1937], ["P", "2i", 0.2267, 0.4367, 0.717], ["O", "2i", 0.0224, 0.3307, 0.873], ["O", "2i", 0.1141, 0.6874, 0.6248], ["O", "2i", 0.2396, 0.9472, 0.2337], ["O", "2i", 0.3105, 0.9044, 0.7771], ["O", "2i", 0.32, 0.3167, 0.5497], ["O", "2i", 0.4255, 0.4086, 0.847]], "relaxed_in": "r²SCAN+U (U = 2.5 eV on Fe)", "starting_structure": "a measured one from the Crystallography Open Database"}, "ground_state": {"method": "r²SCAN+U", "program": "dft", "energy_above_hull_meV_per_atom": 0, "band_gap_eV": 3.83, "magnetic_order": "ferromagnetic", "kind_of_order_is_decided_in_this_method": false}, "notes_on_the_results": {"notes": ["With 2% less and more volume (steps of 0.02 in ln V), and the shape and atoms relaxed, in the same magnetic order, the pressure changes by +1.48 and −1.34 GPa, which is a bulk modulus of 70.4 GPa. Each 1% of volume changes a by 0.40%, b by 0.27% and c by 0.32%, and the angles too.", "The r²SCAN+U gap changes by −23 meV when squeezed and by +20 meV when stretched, so dE/d ln V is 1.07 eV and dE/dP is −15.2 meV per GPa.", "The least direct gap changes by −23 meV when squeezed and by +21 meV when stretched, so its dE/d ln V is 1.10 eV and its dE/dP is −15.6 meV per GPa.", "The integral of the spin density's size, which is 0.16 μB per atom, changes by +0.01% when squeezed and by −0.01% when stretched, so d ln m/d ln V is 0.00. The net moment doesn't change.", "The remaining notes are on the crystal's structure and ground state.", "The magnetic order is undecided, since the lowest states are too close to rank with confidence."]}, "run_times": {"this_property": ["r²SCAN+U relaxation in a fixed cell, 9 runs (25 atoms, 175 k-points, spin-polarised): from 21 s (2 steps) to 2.7 min (6 steps) on 16 vCPUs, summing to 10 min.", "r²SCAN+U single point with band energies, 3 runs (25 atoms, 175 k-points, spin-polarised): from 16 s (bands at 71 k-points) to 68 s (bands at 97 k-points) on 16 vCPUs, summing to 1.8 min.", "Together these used 3.2 vCPU-hours."]}}